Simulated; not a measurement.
{"formula": "Cd2SnGeP4", "space_group": "I-4", "property": "point defect", "of": {"defect": "Ge vacancy"}, "method": {"name": "r²SCAN supercell at one k-point, searched from several starting structures in PBEsol, corrected for its size, and set against HSE06's band edges", "program": "VASP 6.6.1, with our DFT code for the band edges and the permittivity, and pydefect 0.10.1 for the correction", "known_error": "This sort of defect wasn't checked systematically, but donors' levels deeper than 0.1 eV were 0.4 eV from measured ones on average, and anion vacancies' 0.6 eV; formation energies were 0.5 eV off for Schottky and Frenkel pairs, nearly all in halides, and a like calculation of neutral oxygen vacancies was 0.8 eV off."}, "caution": "Some of these results are doubtful; see the notes after them.", "structure": {"cell": {"a": 5.845, "c": 11.227}, "sites": [["Cd", "2a", 0, 0, 0], ["Cd", "2c", 0, 0.5, 0.25], ["Sn", "2b", 0, 0, 0.5], ["Ge", "2d", 0, 0.5, 0.75], ["P", "8g", 0.2293, 0.2649, 0.6309]], "relaxed_in": "r²SCAN", "starting_structure": "a calculated one from the Open Quantum Materials Database"}, "values": {"host_band_gap_eV": 1.4, "stable_charges": [2, 0], "transition_levels": [{"charges": "+2/0", "above_valence_band_eV": 0.26, "below_conduction_band_eV": 1.14}], "formation_energy_with_fermi_level_at_valence_band_top_eV": {"+2": 1.02, "+1": 1.48, "0": 1.54, "-1": 3.06, "-2": 4.54}, "formation_energy_with_fermi_level_in_mid_gap_eV": 1.54, "growth_for_these_energies": {"favours_the_defect": "most", "chemical_potentials_from_elements_at_0_K_eV": {"Ge": -0.07}, "in_equilibrium_with": ["solid CdGeP₂ from the Materials Project", "solid CdP₂ from the Materials Project"]}, "opposite_growth": {"chemical_potentials_from_elements_at_0_K_eV": {"Ge": 0.0}, "in_equilibrium_with": ["elemental Ge"], "adds_to_formation_energy_eV": 0.07}, "capture_of_a_carrier": {"charge_before": 2, "captures": "electron", "zero_phonon_line_eV": 0.94, "relaxation_energy_eV": 0.52, "mean_phonon_energy_meV": 18, "huang_rhys_factor": 29.7, "classical_barrier_to_nonradiative_capture_eV": 0.08, "emission_peak_if_radiative_eV": 0.42, "emission_width_at_300_K_eV": 0.39}}, "ground_state": {"method": "r²SCAN", "program": "our DFT code", "energy_above_hull_meV_per_atom": 4, "magnetic_order": "none"}, "notes_on_the_results": {"notes": ["Charges from +2 to −4 were calculated, in a supercell of 48 atoms whose images lie 10.8 Å apart. There, at one mean-value k-point, away from Γ, VASP relaxed 43 defect structures with PBEsol, and then, with r²SCAN, the best at each charge that the defect held. A relaxation stops, often at its first step in the second functional, once it is predicted to gain under 4 meV more in the first or 8 meV in the second, and that gain is counted. One that runs out of steps may have up to 50 meV left. The size correction (after Kumagai and Oba) uses a static permittivity of 13.4.", "Aligned by the mean electrostatic potential, HSE06's valence-band top lies 0.25 eV below r²SCAN's, and its conduction-band bottom 0.13 eV above r²SCAN's, whose gap is 1.01 eV with the supercell's settings. These values leave out spin–orbit coupling, which hardly changes the ground state's gap. Unless it is said below, a deep level stays put while those edges move, so its depth changes by that edge's shift.", "The level (+2/0) takes more than one electron at once (negative U), and there the charge +1 lies 0.20 eV higher. No negative state was found to be stable in the gap (though the crossing (0/−1) lies only 0.13 eV inside the conduction band).", "At a charge of 0, one P atom nearby moves 2.3 Å, into the empty site, and then has 3 P at 2.21 to 2.24 Å. At a charge of +2, one P atom nearby moves 2.2 Å, into the empty site, and then has 3 P at 2.21 to 2.24 Å.", "At a charge of −2 it or the atoms near it can rearrange, but the best such structure that was found misses being stable by 0.21 eV where it comes nearest: one P atom nearby moves 2.3 Å, into the empty site, and then has 3 P at 2.22 to 2.25 Å.", "These energies put the crystal 4 meV per atom above its competing phases of other formulas, which is within the functional's error, so it is taken as level with them, which narrows the chemical potentials' range or fixes them.", "At a charge of +2 the defect can capture an electron from the conduction-band bottom, which frees 0.94 eV. The atoms then move, by 7.4 amu^½ Å in mass-weighted distance, and give 0.52 eV to phonons, so the emission peaks at 0.42 eV. By the forces that set off that motion, the phonons' mean energy is 18 meV, and so the Huang–Rhys factor is 30. That makes the band 0.23 eV wide at half its height in the cold, and 0.39 eV at 300 K. The two states' parabolas cross 0.08 eV up, which is the classical barrier to capture without light. Any error in HSE06's gap passes into these energies. This capture is at the level (+2/+1), 0.45 eV above the valence-band top and 0.94 eV below the conduction-band bottom. That isn't among the levels above, since the state at a charge of +1 misses being stable by 0.20 eV where it comes nearest. In that state, with one unpaired electron and 43% of the atoms' spin on one Sn and one P, one P atom nearby moves 2.3 Å, into the empty site, and then has 3 P at 2.20 to 2.23 Å. Stiff modes rule the phonons' mean energy, so the Huang–Rhys factor is a lower bound. In our tests in GaN, this method's emission peaks were 0.15 to 0.9 eV too low.", "At a charge of −2 or above, the vacancy's holes can bond the anions around it in many ways. So further starting structures brought those anions together, or moved one towards the empty site. The most promising new structures, if any, were also relaxed in r²SCAN, and count where it finds them clearly lower. A still lower one isn't ruled out. That near the valence-band top, and at so high a charge, (+2/0) may not lie in the gap at all, given the error of the correction for the cell's size.", "With the Fermi level at the valence-band top, the formation energy is 6.78 eV at a charge of −3 and 8.27 eV at −4. By these runs those charges are never stable, and in a larger cell the defect may not keep them.", "At a charge of 0 and +2 it has in effect become P on Ge's site beside a vacancy of P. No barrier to that change was calculated, so a plain vacancy may persist, with other levels. Only the nearest neighbours are listed, so longer bonds may be left out.", "The remaining notes are on the crystal's structure and ground state.", "At its size, the gap in r²SCAN is typically 20 to 40% too narrow, by our tests, and can be under half the real one."]}, "run_times": {"this_property": ["Our DFT code, r²SCAN single point (8 atoms, 4×4×4 k-mesh): 6 s on 4 vCPUs (Intel Xeon 6975P-C).", "Our DFT code, HSE06 single point with band energies (8 atoms, 75 k-points, bands at 3 k-points): 63 s on 16 vCPUs (AMD EPYC).", "Our DFT code, r²SCAN single point with band energies (8 atoms, 5×5×5 k-mesh, bands at 4 k-points): 11 s on 4 vCPUs (AMD EPYC).", "Our DFT code, r²SCAN DFPT Γ-point phonons, permittivity and Born charges with their ground state (8 atoms, 128 k-points, further k-points of its own for the field's response): 97 s on 16 vCPUs (AMD EPYC).", "pydefect, finite-size charge corrections, 43 runs: 2 to 3 s each on 4 vCPUs, summing to 94 s.", "Its runs, timed or not, include those on the perfect crystal, and any on an element, but not those behind its hull of competing phases."]}}